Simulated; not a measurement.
{"formula": "CaCrSi2O6", "space_group": "C2/c", "property": "refractive index and optical absorption", "method": {"name": "r²SCAN+U by independent particles, moved to HSE06's gap, without excitons, local fields, phonons or spin–orbit coupling", "program": "dft", "known_error": "We have no test on magnets, and in our tests on 54 other crystals with direct gaps over 1.2 eV, it missed the refractive index measured below the gap by 3% on average."}, "notes": ["In a magnet one shift for all transitions is crude, and those within an ion's own shell, which colour many such crystals, are missing.", "The onsets share the error of HSE06's gap. In our tests on 44 magnetic insulators of 3d metals, HSE06 missed the measured gap, mostly an edge of absorption, by 0.7 eV on average, and was usually too wide.", "The remaining notes are on the crystal's structure and ground state.", "In our tests on oxides, the gap in r²SCAN with a U missed measured ones by 0.5 eV on average, and was about as often too wide as too narrow.", "r²SCAN+U can choose the wrong magnetic order, or give one to a crystal that really has none."], "caution": "Some of these results are doubtful; see the notes after them.", "structure": {"cell": {"a": 9.955, "b": 9.253, "c": 5.216, "beta": 106.08}, "sites": [["Ca", "4e", 0, 0.1978, 0.25], ["Cr", "4e", 0, 0.5946, 0.25], ["Si", "8f", 0.2145, 0.0925, 0.7749], ["O", "8f", 0.1171, 0.4044, 0.137], ["O", "8f", 0.1386, 0.2408, 0.6736], ["O", "8f", 0.1548, 0.0217, 0.0164]], "relaxed_in": "r²SCAN+U (U = 1 eV on Cr)", "starting_structure": "a calculated one from the Materials Project"}, "values": {"refractive_index_at_long_wavelengths": 1.71, "electronic_permittivity": 2.93, "refractive_index_at_589_nm": 1.73, "refractive_index_at_589_nm_by_polarisation": {"at 33° from c": 1.71, "along b": 1.73, "at 49° from a": 1.76}, "birefringence_at_long_wavelengths": 0.044, "birefringence_at_589_nm": 0.048, "abbe_number": 43, "onset_of_direct_absorption_at_1_per_μm_eV": 3.12, "onset_above_band_gap_eV": 0.03, "onset_of_direct_absorption_at_10_per_μm_eV": 7.13, "direct_absorption_at_589_nm_per_μm": 0, "efficiency_of_an_ideal_solar_cell_0.5_μm_thick_by_direct_absorption_percent": 2.0}, "ground_state": {"method": "r²SCAN+U", "program": "dft", "energy_above_hull_meV_per_atom": 77, "magnetic_order": "antiferromagnetic"}, "notes_on_the_results": {"notes": ["Every transition is moved up by 1.46 eV, which makes the least direct gap 3.09 eV, as in HSE06. That is also its band gap.", "The transition across r²SCAN+U's least direct gap is weak: its Kane energy 2|p|²/m is 0.02 eV, as a mean over polarisations. That is summed over the 2 transitions within about 0.03 eV of the lowest. No transition at that point up to 3.0 eV higher has a mean Kane energy of 1 eV.", "Some polarisation reaches 1 per μm at 3.09 eV, but from 3.51 to 4.35 eV none does, and only at 4.77 eV do they all. The first polarisation lies nearly perpendicular to the bc plane and the last at 4° from c, 85° apart. In between, the strongest absorption falls back to 0.00 per μm, at 3.58 eV.", "Up to 10 eV, the mean ε₂, smoothed by 0.1 eV, has peaks of 0.23 at 5.1 eV and 0.97 at 7.8 eV.", "Sunlight (AM1.5G) offers 1.4 mA/cm² above the band gap of 3.09 eV, of which a film 500 nm thick on a mirror, with no reflection at its front, absorbs 0.8. With only the radiative loss of a perfect absorber with that gap, a film's efficiency would be 2.0%.", "A weaker band lies below the main absorption, and the onset at 1 per μm may be either's.", "The remaining notes are on the crystal's structure and ground state.", "The lowest calculated mixture of competing phases rests on the fitted energy of Cr, with which that metal's compounds are usually off by 0.1 eV for each of its atoms, and seldom by over 0.3. Alloys and other metal-rich compounds of Cr are left out in r²SCAN+U, and one of them might lower the mixture."]}, "run_times": {"this_property": ["HSE06 single point with band energies (40 atoms, 20 k-points, bands at 6 k-points, spin-polarised): 1.7 min on 16 vCPUs (AMD EPYC).", "r²SCAN+U single point with independent-particle optics (40 atoms, 84 k-points, 282 bands, k·p interpolation between the k-points, spin-polarised): 2.5 min on 16 vCPUs (AMD EPYC).", "r²SCAN+U single point with independent-particle optics (40 atoms, 84 k-points, 1 k-point for the optics, 94 empty bands, spin-polarised): 1.7 min on 16 vCPUs (AMD EPYC).", "Together these used 94 vCPU-minutes."]}}